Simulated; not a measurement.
{"formula": "Na2CrBr4", "space_group": "C2/m", "property": "relaxed structure and formation energy", "method": {"name": "r²SCAN+U+rVV10 (U = 1 eV on Cr)", "program": "dft", "known_error": "On oxides and halides with a U in our tests, it missed measured formation enthalpies by 0.03 eV per atom and volumes by 2% on average. Its competing phases and elements may have used any of our builds. Put on one zero, their energies agreed within 0.13 meV per atom in nine of ten, but about one magnetic run in fifty ended in another state."}, "notes": ["A learned potential took the relaxation's first steps, and DFT finished it. No distortion of lower symmetry was looked for, except any that an order of spins or orbitals brings, so the crystal may be unstable against one.", "The hull is built from a list of measured and predicted phases of these elements, in the same method. Most of those were relaxed by a learned potential and then loosely by DFT, which in a few left the potential's cell as it was.", "The energies of the metals with a U, and of O₂, F₂ and Cl₂, each have a shift that is fitted to measured formation enthalpies.", "A label such as Br1 counts that element's sites, in the structure's order.", "The formation energy is relative to bcc Na, Cr's fitted energy and solid Br₂.", "Our list of phases has no other structure of this formula, so none was compared.", "Its gap is called direct or indirect in the zone of the magnetic cell, which is twice as large as the crystal's primitive cell and folds its bands.", "In our tests on five chlorides and bromides, the gap in r²SCAN with a U was up to 1.5 eV too narrow.", "r²SCAN+U+rVV10 can choose the wrong magnetic order, or give one to a crystal that really has none."], "caution": "Some of these results are doubtful; see the notes after them.", "values": {"formation_energy_eV_per_atom": -1.426, "energy_above_hull_meV_per_atom": 16, "band_gap_eV": 1.56, "gap_is_direct": false, "least_direct_gap_eV": 1.62, "density_g_per_cm3": 3.59, "volume_Å3_per_atom": 27.63, "magnetic_order": "antiferromagnetic", "kind_of_order_is_decided_in_this_method": true, "net_moment_μB_per_formula_unit": 0.0, "dimensions_of_bonding": 3, "is_polar": false, "nearest_neighbours_Å": {"Cr–Br": 2.57, "Na–Br": 2.88}, "neighbours": {"Na": "6 Br (2 at 2.88, 2 at 2.91 and 2 at 2.94 Å) [NaBr₆ octahedron, angles 78 to 102°]", "Cr": "6 Br (2 at 2.57, 2 at 2.59 and 2 at 3.05 Å) [CrBr₆ octahedron, uneven bonds]", "Br1": "1 Cr at 2.59 Å and 4 Na (2 at 2.91 and 2 at 2.94 Å)", "Br2": "2 Cr at 2.57 and 3.05 Å and 2 Na at 2.88 Å"}, "lowest_mixture_of_other_formulas": [{"formula": "NaBr", "space_group": "Fm-3m", "share_of_atoms": 0.571, "formation_energy_eV_per_atom": -1.8, "structure_is_from": "the Materials Project"}, {"formula": "CrBr2", "space_group": "C2/m", "share_of_atoms": 0.429, "formation_energy_eV_per_atom": -0.964, "structure_is_from": "the Materials Project"}], "energy_above_that_mixture_meV_per_atom": 16}, "structure": {"cell": {"a": 8.295, "b": 11.419, "c": 4.084, "beta": 90.61}, "sites": [["Na", "4e", 0.25, 0.25, 0], ["Cr", "2c", 0, 0, 0.5], ["Br", "4h", 0, 0.2268, 0.5], ["Br", "4i", 0.2304, 0, 0.9241]], "relaxed_in": "r²SCAN+U+rVV10 (U = 1 eV on Cr)", "before_relaxation": {"source": "a calculated one, made by putting other elements into a structure from the Materials Project or the Crystallography Open Database and relaxing it with the learned potential PET-OMat", "space_group": "C2/m", "cell": {"a": 8.617, "b": 11.628, "c": 4.21, "beta": 90.88}, "sites": [["Na", "4e", 0.25, 0.25, 0], ["Cr", "2c", 0, 0, 0.5], ["Br", "4h", 0, 0.2212, 0.5], ["Br", "4i", 0.2223, 0, 0.9047]]}}, "notes_on_the_results": {"notes": ["Through its 6 Br, Na shares edges with 4 Na and 4 Cr, and corners with 6 Na (Na–Br–Na 166 to 170°). Through its 6 Br, Cr shares edges with 8 Na and 2 Cr.", "Occupations of the d shells' natural orbitals, out of 1 for each spin, with U = 1 eV on Cr: Cr, majority 0.99 × 3, 0.98, 0.31 and minority 0.17, 0.08, 0.04 × 2, 0.03.", "The electrons with a U may settle in several states, and this is the lowest that a search found in this cell."]}, "run_times": {"relaxation_and_ground_state": ["r²SCAN+U+rVV10 single point, 10 runs (spin-polarised): from 11 s (7 atoms, 54 k-points) to 24 s (14 atoms, 16 k-points, light settings) on 4 vCPUs (Intel Xeon), summing to 2.6 min.", "r²SCAN+U+rVV10 single point, 5 runs (spin-polarised): from 6 s (14 atoms, 24 k-points, light settings) to 33 s (7 atoms, 216 k-points) on 16 vCPUs (Intel Xeon), summing to 85 s.", "r²SCAN+U+rVV10 search for the lowest filling of the orbitals, 2 runs (spin-polarised, light settings): 16 s (7 atoms, 12 k-points) and 22 s (14 atoms, 8 k-points) on 4 vCPUs (Intel Xeon).", "r²SCAN+U+rVV10 relaxation (7 atoms, 54 k-points, spin-polarised, 6 steps): 16 s on 16 vCPUs (Intel Xeon).", "r²SCAN+U+rVV10 single point with band energies, 3 runs (14 atoms, 5×5×5 k-mesh, spin-polarised): from 17 s (bands at 39 k-points) to 35 s (bands at 73 k-points) on 16 vCPUs (Intel Xeon), summing to 71 s.", "Together these used 59 vCPU-minutes."]}}